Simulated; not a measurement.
{"series": "Monolayers of α-In₂Se₃'s type, with X and Ga", "what_changes": "the element X", "about": "These values are gathered from the members' own records, and the series may have further members that aren't given here. A pair of members is compared in the methods that have both. The methods disagree on it if two put it in opposite orders, each by more than any stated margin, and it's otherwise too close to tell if one is within that margin. Signs are counted likewise. A percentage is null where the mean size is within the margin. Agreement between methods doesn't show that they're right.", "quantities": [{"quantity": "the size of the polarisation, in pC/m", "methods_and_checks": ["Plane-wave PAW DFT in VASP, for free-standing layers with static nuclei, each in its method's own structure. Any values in HSE06 or the RPA are instead single points on the r²SCAN+rVV10 structures. Each layer's type of structure is assumed, and it may never have been made in that form. The cell is hexagonal, with 5 atoms. In the polar form the planes are stacked as AbBcA from the bottom, so that the lower metal is fourfold and the upper one sixfold, and reversal swaps those. The polar shift is the middle anion's height over the metals' mean. A metal counts as sixfold if its second distance to that anion is under 1.38 times its first, unless both metals' are over 1.3 times and they have slid over 0.3 of the lattice constant from the stacking AbCaB. The barrier is the top of the path over the polar form, with that form's lattice held. Polarisations, energies and gaps weren't checked against measurements. r²SCAN+rVV10's polar displacements are 21% off those measured in bulk crystals."], "members": [{"member": "Ga₂O₃", "r²SCAN+rVV10": 25.35, "r²SCAN": 25.12, "PBEsol": 22.9, "LDA": 24.24, "HSE06": 26.84}, {"member": "Ga₂Se₃", "note": "Its own record lists a doubt.", "r²SCAN+rVV10": 11.38, "r²SCAN": 11.2, "PBEsol": 10.42, "LDA": 10.7, "HSE06": 11.77}, {"member": "Ga₂S₃", "r²SCAN+rVV10": 14.13, "r²SCAN": 13.96, "PBEsol": 13.09, "LDA": 13.41, "HSE06": 14.72}], "agreement": {"margin": 0.1, "all methods": {"on_each_member's_sign": {"agree": 3, "disagree": 0}, "on_each_pair's_order": {"agree": 3, "disagree": 0}}, "r²SCAN against r²SCAN+rVV10": {"on_each_member's_sign": {"agree": 3, "disagree": 0}, "on_each_pair's_order": {"agree": 3, "disagree": 0}, "mean_difference": -0.193, "mean_absolute_difference_as_percent_of_the_mean_size": 1.1, "mean_absolute_difference_in_changes_between_members_as_percent_of_their_mean_size": 0.4}, "PBEsol against r²SCAN+rVV10": {"on_each_member's_sign": {"agree": 3, "disagree": 0}, "on_each_pair's_order": {"agree": 3, "disagree": 0}, "mean_difference": -1.48, "mean_absolute_difference_as_percent_of_the_mean_size": 8.7, "mean_absolute_difference_in_changes_between_members_as_percent_of_their_mean_size": 10.7}, "LDA against r²SCAN+rVV10": {"on_each_member's_sign": {"agree": 3, "disagree": 0}, "on_each_pair's_order": {"agree": 3, "disagree": 0}, "mean_difference": -0.837, "mean_absolute_difference_as_percent_of_the_mean_size": 4.9, "mean_absolute_difference_in_changes_between_members_as_percent_of_their_mean_size": 3.1}, "HSE06 against r²SCAN+rVV10": {"on_each_member's_sign": {"agree": 3, "disagree": 0}, "on_each_pair's_order": {"agree": 3, "disagree": 0}, "mean_difference": 0.823, "mean_absolute_difference_as_percent_of_the_mean_size": 4.9, "mean_absolute_difference_in_changes_between_members_as_percent_of_their_mean_size": 7.9}}}, {"quantity": "the barrier to uniform reversal with the lattice held, in meV per cell", "methods_and_checks": ["Plane-wave PAW DFT in VASP, for free-standing layers with static nuclei, each in its method's own structure. Any values in HSE06 or the RPA are instead single points on the r²SCAN+rVV10 structures. Each layer's type of structure is assumed, and it may never have been made in that form. The cell is hexagonal, with 5 atoms. In the polar form the planes are stacked as AbBcA from the bottom, so that the lower metal is fourfold and the upper one sixfold, and reversal swaps those. The polar shift is the middle anion's height over the metals' mean. A metal counts as sixfold if its second distance to that anion is under 1.38 times its first, unless both metals' are over 1.3 times and they have slid over 0.3 of the lattice constant from the stacking AbCaB. The barrier is the top of the path over the polar form, with that form's lattice held. Polarisations, energies and gaps weren't checked against measurements. r²SCAN+rVV10's polar displacements are 21% off those measured in bulk crystals."], "members": [{"member": "Ga₂O₃", "r²SCAN+rVV10": 83.65, "r²SCAN": 111.68, "PBEsol": 82.26, "LDA": 72.85, "HSE06": 140.91}, {"member": "Ga₂Se₃", "note": "Its own record lists a doubt.", "r²SCAN+rVV10": 42.11, "r²SCAN": 30.64, "PBEsol": 81.69, "LDA": 92.82, "HSE06": 27.68}, {"member": "Ga₂S₃", "r²SCAN+rVV10": 92.32, "r²SCAN": 75.21, "PBEsol": 119.91, "LDA": 127.86, "HSE06": 75.04}], "agreement": {"margin": 0.5, "all methods": {"on_each_member's_sign": {"agree": 3, "disagree": 0}, "on_each_pair's_order": {"agree": 1, "disagree": 2}}, "r²SCAN against r²SCAN+rVV10": {"on_each_member's_sign": {"agree": 3, "disagree": 0}, "on_each_pair's_order": {"agree": 2, "disagree": 1}, "mean_difference": -0.183, "mean_absolute_difference_as_percent_of_the_mean_size": 26.0, "mean_absolute_difference_in_changes_between_members_as_percent_of_their_mean_size": 89.9}, "PBEsol against r²SCAN+rVV10": {"on_each_member's_sign": {"agree": 3, "disagree": 0}, "on_each_pair's_order": {"agree": 3, "disagree": 0}, "mean_difference": 21.9, "mean_absolute_difference_as_percent_of_the_mean_size": 31.4, "mean_absolute_difference_in_changes_between_members_as_percent_of_their_mean_size": 81.6}, "LDA against r²SCAN+rVV10": {"on_each_member's_sign": {"agree": 3, "disagree": 0}, "on_each_pair's_order": {"agree": 2, "disagree": 1}, "mean_difference": 25.1, "mean_absolute_difference_as_percent_of_the_mean_size": 44.5, "mean_absolute_difference_in_changes_between_members_as_percent_of_their_mean_size": 122.5}, "HSE06 against r²SCAN+rVV10": {"on_each_member's_sign": {"agree": 3, "disagree": 0}, "on_each_pair's_order": {"agree": 2, "disagree": 1}, "mean_difference": 8.52, "mean_absolute_difference_as_percent_of_the_mean_size": 40.8, "mean_absolute_difference_in_changes_between_members_as_percent_of_their_mean_size": 148.5}}}, {"quantity": "the energy with sixfold metals and the middle anion centred (AbCaB) over the polar form's, on that form's lattice, in meV per cell", "methods_and_checks": ["Plane-wave PAW DFT in VASP, for free-standing layers with static nuclei, each in its method's own structure. Any values in HSE06 or the RPA are instead single points on the r²SCAN+rVV10 structures. Each layer's type of structure is assumed, and it may never have been made in that form. The cell is hexagonal, with 5 atoms. In the polar form the planes are stacked as AbBcA from the bottom, so that the lower metal is fourfold and the upper one sixfold, and reversal swaps those. The polar shift is the middle anion's height over the metals' mean. A metal counts as sixfold if its second distance to that anion is under 1.38 times its first, unless both metals' are over 1.3 times and they have slid over 0.3 of the lattice constant from the stacking AbCaB. The barrier is the top of the path over the polar form, with that form's lattice held. Polarisations, energies and gaps weren't checked against measurements. r²SCAN+rVV10's polar displacements are 21% off those measured in bulk crystals."], "members": [{"member": "Ga₂O₃", "r²SCAN+rVV10": 89.23, "r²SCAN": 129.73, "PBEsol": 98.15, "LDA": 73.75, "HSE06": 159.86}, {"member": "Ga₂Se₃", "note": "Its own record lists a doubt.", "r²SCAN+rVV10": 463.84, "r²SCAN": 518.63, "PBEsol": 355.42, "LDA": 339.89, "HSE06": 515.83}, {"member": "Ga₂S₃", "r²SCAN+rVV10": 437.73, "r²SCAN": 489.74, "PBEsol": 339.54, "LDA": 324.22, "HSE06": 488.29}], "agreement": {"margin": 0.5, "all methods": {"on_each_member's_sign": {"agree": 3, "disagree": 0}, "on_each_pair's_order": {"agree": 3, "disagree": 0}}, "r²SCAN against r²SCAN+rVV10": {"on_each_member's_sign": {"agree": 3, "disagree": 0}, "on_each_pair's_order": {"agree": 3, "disagree": 0}, "mean_difference": 49.1, "mean_absolute_difference_as_percent_of_the_mean_size": 14.9, "mean_absolute_difference_in_changes_between_members_as_percent_of_their_mean_size": 3.8}, "PBEsol against r²SCAN+rVV10": {"on_each_member's_sign": {"agree": 3, "disagree": 0}, "on_each_pair's_order": {"agree": 3, "disagree": 0}, "mean_difference": -65.9, "mean_absolute_difference_as_percent_of_the_mean_size": 21.8, "mean_absolute_difference_in_changes_between_members_as_percent_of_their_mean_size": 31.3}, "LDA against r²SCAN+rVV10": {"on_each_member's_sign": {"agree": 3, "disagree": 0}, "on_each_pair's_order": {"agree": 3, "disagree": 0}, "mean_difference": -84.3, "mean_absolute_difference_as_percent_of_the_mean_size": 25.5, "mean_absolute_difference_in_changes_between_members_as_percent_of_their_mean_size": 29.0}, "HSE06 against r²SCAN+rVV10": {"on_each_member's_sign": {"agree": 3, "disagree": 0}, "on_each_pair's_order": {"agree": 3, "disagree": 0}, "mean_difference": 57.7, "mean_absolute_difference_as_percent_of_the_mean_size": 17.5, "mean_absolute_difference_in_changes_between_members_as_percent_of_their_mean_size": 5.4}}}, {"quantity": "the polar shift, in Å", "methods_and_checks": ["Plane-wave PAW DFT in VASP, for free-standing layers with static nuclei, each in its method's own structure. Any values in HSE06 or the RPA are instead single points on the r²SCAN+rVV10 structures. Each layer's type of structure is assumed, and it may never have been made in that form. The cell is hexagonal, with 5 atoms. In the polar form the planes are stacked as AbBcA from the bottom, so that the lower metal is fourfold and the upper one sixfold, and reversal swaps those. The polar shift is the middle anion's height over the metals' mean. A metal counts as sixfold if its second distance to that anion is under 1.38 times its first, unless both metals' are over 1.3 times and they have slid over 0.3 of the lattice constant from the stacking AbCaB. The barrier is the top of the path over the polar form, with that form's lattice held. Polarisations, energies and gaps weren't checked against measurements. r²SCAN+rVV10's polar displacements are 21% off those measured in bulk crystals."], "members": [{"member": "Ga₂O₃", "r²SCAN+rVV10": 0.244, "r²SCAN": 0.243, "PBEsol": 0.246, "LDA": 0.248}, {"member": "Ga₂Se₃", "note": "Its own record lists a doubt.", "r²SCAN+rVV10": 0.361, "r²SCAN": 0.362, "PBEsol": 0.378, "LDA": 0.375}, {"member": "Ga₂S₃", "r²SCAN+rVV10": 0.323, "r²SCAN": 0.323, "PBEsol": 0.335, "LDA": 0.335}], "agreement": {"margin": 0.01, "all methods": {"on_each_member's_sign": {"agree": 3, "disagree": 0}, "on_each_pair's_order": {"agree": 3, "disagree": 0}}, "r²SCAN against r²SCAN+rVV10": {"on_each_member's_sign": {"agree": 3, "disagree": 0}, "on_each_pair's_order": {"agree": 3, "disagree": 0}, "mean_difference": 0.0, "mean_absolute_difference_as_percent_of_the_mean_size": 0.2, "mean_absolute_difference_in_changes_between_members_as_percent_of_their_mean_size": 1.7}, "PBEsol against r²SCAN+rVV10": {"on_each_member's_sign": {"agree": 3, "disagree": 0}, "on_each_pair's_order": {"agree": 3, "disagree": 0}, "mean_difference": 0.0103, "mean_absolute_difference_as_percent_of_the_mean_size": 3.3, "mean_absolute_difference_in_changes_between_members_as_percent_of_their_mean_size": 12.8}, "LDA against r²SCAN+rVV10": {"on_each_member's_sign": {"agree": 3, "disagree": 0}, "on_each_pair's_order": {"agree": 3, "disagree": 0}, "mean_difference": 0.01, "mean_absolute_difference_as_percent_of_the_mean_size": 3.2, "mean_absolute_difference_in_changes_between_members_as_percent_of_their_mean_size": 8.5}}}, {"quantity": "the gap, in eV", "methods_and_checks": ["Plane-wave PAW DFT in VASP, for free-standing layers with static nuclei, each in its method's own structure. Any values in HSE06 or the RPA are instead single points on the r²SCAN+rVV10 structures. Each layer's type of structure is assumed, and it may never have been made in that form. The cell is hexagonal, with 5 atoms. In the polar form the planes are stacked as AbBcA from the bottom, so that the lower metal is fourfold and the upper one sixfold, and reversal swaps those. The polar shift is the middle anion's height over the metals' mean. A metal counts as sixfold if its second distance to that anion is under 1.38 times its first, unless both metals' are over 1.3 times and they have slid over 0.3 of the lattice constant from the stacking AbCaB. The barrier is the top of the path over the polar form, with that form's lattice held. Polarisations, energies and gaps weren't checked against measurements. r²SCAN+rVV10's polar displacements are 21% off those measured in bulk crystals."], "members": [{"member": "Ga₂O₃", "r²SCAN+rVV10": 1.928, "r²SCAN": 1.929, "PBEsol": 1.457, "PBEsol with spin–orbit coupling": 1.454, "LDA": 1.462, "HSE06": 2.98}, {"member": "Ga₂Se₃", "note": "Its own record lists a doubt.", "r²SCAN+rVV10": 1.467, "r²SCAN": 1.439, "PBEsol": 1.011, "PBEsol with spin–orbit coupling": 1.007, "LDA": 0.997, "HSE06": 1.862}, {"member": "Ga₂S₃", "r²SCAN+rVV10": 2.18, "r²SCAN": 2.205, "PBEsol": 1.75, "PBEsol with spin–orbit coupling": 1.75, "LDA": 1.687, "HSE06": 2.755}], "agreement": {"margin": 0.02, "all methods": {"on_each_member's_sign": {"agree": 3, "disagree": 0}, "on_each_pair's_order": {"agree": 2, "disagree": 1}}, "r²SCAN against r²SCAN+rVV10": {"on_each_member's_sign": {"agree": 3, "disagree": 0}, "on_each_pair's_order": {"agree": 3, "disagree": 0}, "mean_difference": -0.000667, "mean_absolute_difference_as_percent_of_the_mean_size": 1.0, "mean_absolute_difference_in_changes_between_members_as_percent_of_their_mean_size": 7.4}, "PBEsol against r²SCAN+rVV10": {"on_each_member's_sign": {"agree": 3, "disagree": 0}, "on_each_pair's_order": {"agree": 3, "disagree": 0}, "mean_difference": -0.452, "mean_absolute_difference_as_percent_of_the_mean_size": 24.3, "mean_absolute_difference_in_changes_between_members_as_percent_of_their_mean_size": 5.8}, "PBEsol with spin–orbit coupling against r²SCAN+rVV10": {"on_each_member's_sign": {"agree": 3, "disagree": 0}, "on_each_pair's_order": {"agree": 3, "disagree": 0}, "mean_difference": -0.455, "mean_absolute_difference_as_percent_of_the_mean_size": 24.5, "mean_absolute_difference_in_changes_between_members_as_percent_of_their_mean_size": 6.2}, "LDA against r²SCAN+rVV10": {"on_each_member's_sign": {"agree": 3, "disagree": 0}, "on_each_pair's_order": {"agree": 3, "disagree": 0}, "mean_difference": -0.476, "mean_absolute_difference_as_percent_of_the_mean_size": 25.6, "mean_absolute_difference_in_changes_between_members_as_percent_of_their_mean_size": 3.8}, "HSE06 against r²SCAN+rVV10": {"on_each_member's_sign": {"agree": 3, "disagree": 0}, "on_each_pair's_order": {"agree": 2, "disagree": 1}, "mean_difference": 0.674, "mean_absolute_difference_as_percent_of_the_mean_size": 36.3, "mean_absolute_difference_in_changes_between_members_as_percent_of_their_mean_size": 92.1}}}]}